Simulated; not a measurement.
{"material": "amorphous Si₅₃Al₄₇ oxynitride with 22% N", "nominal_atomic_percent": {"Al": 18.15, "N": 13.51, "O": 47.89, "Si": 20.46}, "how_its_cells_were_made": "The learned potential PET-MAD-S 1.6 cooled 6 melts of about 101 atoms (starting temperature 3700 to 4200 K) at 82 to 92 K/ps, with its pressure corrected to DFT's, to 45% of their starting temperature, and then to 300 K in a few ps. VASP, in r²SCAN+rVV10 without spin, then relaxed each glass's atoms and volume at 0 K. Springs kept the hot anions from pairing. So fast a quench leaves more disorder than a real glass has, and the composition may really crystallise or unmix.", "cell": "Number 5 of 6. One cell's values scatter about the glass's.", "atoms_in_the_cell": {"Al": 19, "N": 13, "O": 49, "Si": 20}, "structure": {"method": "A learned potential's quench, last relaxed in r²SCAN+rVV10 by our DFT code.", "cubic_cell_side_angstrom": 10.706, "positions_angstrom": {"Al": [[7.26, 8.01, 3.35], [9.98, 5.5, 0.74], [5.63, 9.29, 5.92], [2.47, 2.75, 3.02], [2.39, 6.89, 0.5], [4.77, 0.46, 3.52], [2.67, 5.83, 8.2], [5.12, 7.83, 10.46], [10.67, 0.61, 4.08], [9.62, 3.41, 2.64], [8.0, 0.52, 3.59], [7.77, 7.26, 5.83], [0.16, 5.57, 6.99], [7.78, 7.65, 10.23], [4.07, 2.86, 10.56], [2.55, 9.72, 5.56], [8.19, 0.11, 9.39], [2.02, 6.66, 5.2], [7.34, 3.99, 0.05]], "N": [[0.77, 2.99, 10.21], [4.24, 1.07, 10.07], [7.5, 2.53, 6.03], [9.09, 3.51, 0.77], [5.9, 2.89, 10.66], [8.95, 8.46, 6.55], [1.17, 5.54, 0.49], [7.66, 9.68, 2.67], [6.77, 0.98, 8.61], [9.63, 6.41, 8.12], [0.42, 9.91, 2.85], [7.08, 6.03, 6.98], [7.02, 10.48, 6.27]], "O": [[0.07, 7.29, 3.13], [5.31, 8.17, 7.2], [5.22, 1.76, 6.31], [5.14, 10.32, 2.04], [1.12, 0.19, 5.66], [1.93, 8.35, 4.51], [9.64, 5.27, 2.47], [9.19, 10.54, 4.78], [7.01, 0.28, 0.22], [10.6, 1.04, 0.98], [6.62, 5.35, 0.92], [0.33, 8.69, 8.34], [8.56, 8.97, 9.21], [3.66, 6.19, 4.92], [9.3, 1.68, 3.22], [6.59, 8.2, 4.95], [9.66, 0.24, 7.28], [2.14, 8.04, 1.77], [1.24, 1.84, 7.82], [2.62, 4.03, 4.2], [2.93, 3.29, 1.2], [2.4, 7.33, 9.35], [5.97, 7.16, 2.61], [3.13, 3.58, 9.21], [6.27, 7.1, 9.31], [9.37, 4.32, 6.9], [0.74, 3.49, 2.24], [7.84, 4.5, 9.15], [9.31, 1.38, 9.58], [4.51, 4.97, 2.66], [6.39, 1.39, 3.91], [9.12, 4.02, 4.33], [2.02, 10.08, 9.49], [3.88, 1.86, 3.45], [4.25, 10.05, 4.96], [10.32, 2.18, 5.74], [4.38, 5.82, 8.0], [8.48, 6.82, 4.23], [1.34, 1.39, 3.2], [1.71, 6.6, 6.91], [4.25, 6.55, 0.63], [6.58, 8.54, 0.5], [4.09, 9.13, 10.45], [2.47, 0.19, 1.15], [0.25, 5.84, 5.12], [5.35, 4.0, 4.83], [2.68, 9.11, 7.17], [1.32, 4.52, 7.92], [9.03, 6.8, 0.22]], "Si": [[0.28, 1.09, 6.78], [8.33, 5.3, 7.9], [5.7, 6.71, 7.76], [9.59, 8.1, 8.06], [6.01, 2.56, 5.1], [5.91, 1.35, 10.02], [1.62, 3.13, 8.78], [1.92, 8.78, 8.54], [1.06, 0.4, 1.87], [10.03, 2.23, 0.01], [8.65, 10.07, 6.24], [1.15, 8.45, 2.97], [6.56, 9.92, 1.44], [4.04, 4.79, 4.2], [9.01, 3.21, 5.71], [3.26, 10.5, 10.48], [5.41, 5.94, 1.76], [9.91, 6.11, 3.82], [1.44, 3.93, 0.82], [6.65, 1.27, 6.99]]}}, "density": {"method": "The volume that VASP's r²SCAN+rVV10 gave after the learned potential's quench.", "known_error": "It was 4% from the measured density (root mean square) in 45 oxide glasses and dense films.", "g_per_cm3": 2.76}, "thermal_conductivity": {"method": "Calculated by the harmonic theory of Allen and Feldman, in r²SCAN+rVV10 without spin, by our plane-wave PAW DFT code. That relaxed the cell's atoms again at its volume, to 0.003 eV/Å, and found its force constants by perturbation theory, at 500 eV and Γ. They were interpolated to 4×4×4 wavevectors, with the long-ranged forces of the Born charges. A mode's diffusivity sums its couplings to the others by the heat flux, and we gave that sum's delta function a Gaussian's standard deviation of 1.6 meV, which is four spacings of the lower half of the modes. The modes have Bose–Einstein statistics, and the structure is frozen at every temperature. Anharmonicity, the long free paths of sound waves, any electrons' heat and a film's interfaces are left out.", "known_error": "It usually reads low, and it failed its check on films. For about 55 bulk oxide glasses at room temperature, it gave a median 0.8 of the measured value, and 0.65 to 1.1 for eight in ten. About a quarter of those were measured as diffusivities, which we multiplied by our own heat capacities. For 19 oxide and nitride films the median was 0.8 too, but that range was 0.5 to 1.6, and it predicted the changes between one laboratory's films no better than assuming none. In–Zn and In–Ga–Zn oxides read 0.45 to 0.75, and no oxide of Hf or Zr could be checked. Other temperatures are nearly unchecked, and the cold values can be much lower still, as Si₃N₄'s was at 100 K.", "cautions": ["Some of these results are doubtful; see the notes after them."], "at_300_k_w_per_m_k": 1.24, "along_x_y_and_z_at_300_k_w_per_m_k": [1.19, 1.28, 1.23], "by_temperature_w_per_m_k": {"100 K": 0.526, "150 K": 0.794, "200 K": 0.99, "250 K": 1.13, "300 K": 1.24, "400 K": 1.37, "500 K": 1.45, "600 K": 1.51}, "notes_on_the_results": {"cautions": ["In this cell, some interpolated modes away from Γ are imaginary, and are left out."]}}, "dielectric_response": {"method": "Perturbation theory in r²SCAN+rVV10 by our DFT code, on a shifted 2×2×2 mesh, with the ions' part from the harmonic modes at Γ. One soft mode can dominate that part in a cell.", "known_error": "These weren't themselves checked against measurements. In 356 oxide cells both constants were a median 2% above those of a method in VASP, whose static constant erred by about 25% against measured oxides. That one was 1.6 to 1.8 times too high for five of nine films with much La or Zr, and only 0.4 to 0.6 of the four highest measured constants, those of Nb₂O₅, SrTa₂O₆, LaLuO₃ and a bismuth borate.", "electronic_dielectric_constant": 2.8, "static_dielectric_constant": 7.24, "mean_born_charges_e": {"Al": 2.77, "N": -2.09, "O": -1.82, "Si": 3.18}}, "run_times": ["r²SCAN+rVV10 relaxation, perturbation theory with a field and Allen–Feldman sums in our DFT code (101 atoms): 385 s on 16 vCPUs (AMD EPYC)."]}